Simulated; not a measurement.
{"formula": "K4Ce3HfSe8", "space_group": "R-3m", "property": "electric field gradients and quadrupole couplings", "method": {"name": "r²SCAN+rVV10", "program": "dft", "known_error": "In our tests on 74 crystals, none a known magnet or with a U, 83 quadrupole couplings lay typically 10% from the measured ones, but small ones can be far off, and in four salts with nearly degenerate d orbitals Fe's Mössbauer splittings were mostly 1.6 to 3 times too large."}, "notes": ["The gradients are for atoms at rest. Vzz is the tensor's principal value of largest size. A coupling is the size of eQVzz/h, for the isotope's tabulated quadrupole moment Q (Stone, IAEA, INDC(NDS)-0833, 2021). A site's number counts its element's sites in the structure's order.", "Spin–orbit coupling is left out, which can move the gradients at and beside Ce and Hf. In our tests it moved some heavy elements' by next to nothing, and Bi's in Bi₂Se₃ by over half.", "The gradients are those of the magnetic state, whose order, uneven filling of the orbitals or slight distortion can give a site a gradient or an asymmetry that the structure's symmetry forbids. Where it makes a site's atoms differ, the largest is given. An NQR line leaves out the hyperfine field of that order, which would split it.", "The remaining notes are on the crystal's structure and ground state.", "r²SCAN leaves the 4f electron of trivalent Ce at the Fermi level, which can make an insulator a metal. A partly filled 4f shell has several states in r²SCAN, and a calculation can end in one that is up to 0.1 eV per atom above the lowest.", "r²SCAN+rVV10 can give a metal moments that are too large, or that the real one lacks, and can choose the wrong order."], "caution": "Some of these results are doubtful; see the notes after them.", "structure": {"cell": {"a": 8.485, "c": 22.7}, "sites": [["K", "3a", 0, 0, 0], ["K", "9e", 0.5, 0, 0], ["Ce", "9d", 0.5, 0, 0.5], ["Hf", "3b", 0, 0, 0.5], ["Se", "6c", 0, 0, 0.2404], ["Se", "18h", 0.154, 0.846, 0.5691]], "relaxed_in": "r²SCAN+rVV10", "starting_structure": "a calculated one from the Alexandria database"}, "values": {"sites": {"K1": {"Vzz_1e21_V_per_m2": -0.86, "asymmetry": 0.0, "Vzz_axis": "along c", "isotope": "39K", "quadrupole_coupling_size_MHz": 1.25, "highest_NQR_line_MHz": 0.624}, "K2": {"Vzz_1e21_V_per_m2": -1.42, "asymmetry": 0.65, "Vzz_axis": "along c", "isotope": "39K", "quadrupole_coupling_size_MHz": 2.07, "highest_NQR_line_MHz": 1.1}, "Ce": {"Vzz_1e21_V_per_m2": null}, "Hf": {"Vzz_1e21_V_per_m2": -5.02, "asymmetry": 0.0, "isotope": "177Hf", "quadrupole_coupling_size_MHz": 409, "highest_NQR_line_MHz": 87.6}, "Se1": {"Vzz_1e21_V_per_m2": 1.16, "asymmetry": 0.0}, "Se2": {"Vzz_1e21_V_per_m2": 7.58, "asymmetry": 0.13}}}, "ground_state": {"method": "r²SCAN+rVV10", "program": "dft", "energy_above_hull_meV_per_atom": 41, "magnetic_order": "ferromagnetic", "kind_of_order_is_decided_in_this_method": false}, "notes_on_the_results": {"notes": ["In 10²¹ V/m², Vzz comes out as +4.19 (asymmetry 0.20) at Ce. That isn't given as a value, since the f shell may be partly filled, and this calculation can't be relied on for which of its orbitals are filled.", "At Hf, Se1 and Se2, a coarser mesh of k-points may change the gradient by up to a quarter, or by 0.04 × 10²¹ V/m² where it is small.", "The remaining notes are on the crystal's structure and ground state.", "The magnetic order is undecided, since the lowest states are too close to rank with confidence."]}, "run_times": {"this_property": ["r²SCAN+rVV10 single point with electric field gradients, 2 runs (16 atoms, spin-polarised): 3.5 min (6×6×6 k-mesh) and 4.0 min (432 k-points) on 16 vCPUs (Intel Xeon)."]}}